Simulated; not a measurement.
{"series": "dissociative adsorption, as the reaction changes (crystal: Si; face: (001)-2×1; cover of the other sites: none; at the two atoms of one dimer (bare Si and bare Si))", "what_changes": "the reaction", "about": "These values are gathered from the members' own records, and the series may have further members that aren't given here. A pair of members is compared in the methods that have both. The methods disagree on it if two put it in opposite orders, each by more than any stated margin, and it's otherwise too close to tell if one is within that margin. Signs are counted likewise. A percentage is null where the mean size is within the margin. Agreement between methods doesn't show that they're right.", "quantities": [{"quantity": "the barrier from the lowest earlier minimum on the surface to the saddle, in eV"}, {"quantity": "the largest rise on the whole way from the reactants to the products, any desorption included, in eV"}, {"quantity": "the saddle's energy from the gas, in eV"}, {"quantity": "the adsorption energy, in eV", "methods_and_checks": ["Plane-wave PAW DFT on slabs in the DFT code, with no zero-point terms. A learned potential proposed the structures, r²SCAN+rVV10 converged them, and any other method is a single point on those. This sort of step missed our check against measurements. Against 3 measured activation energies of hydrides' and HCl's sticking on Si(001) and Ge(001), with zero-point terms added and the lowest of our mechanisms for each, r²SCAN+rVV10 was off by 0.33 eV on average (98% of their mean size), and too low in each. On the same structures the error was 0.26 eV (77%) in HSE06-D3(BJ), 0.21 eV (62%) in rev-vdW-DF2, 0.19 eV (57%) in RPBE. An apparent activation energy of sticking is only a rough measure of the saddle's energy from the gas. RPBE has no dispersion term, so can put a state that dispersion binds, as it does a large adsorbed molecule, far too high. The methods' agreement is therefore also counted without it."], "members": [{"member": "AsH₂C(CH₃)₃(g) → AsHC(CH₃)₃* + H*", "note": "Its own record lists a doubt.", "r²SCAN+rVV10": -1.6, "HSE06-D3(BJ)": -1.84, "rev-vdW-DF2": -1.4, "RPBE": -0.47}, {"member": "AsH₃(g) → AsH₂* + H*", "r²SCAN+rVV10": -1.01, "HSE06-D3(BJ)": -1.2, "rev-vdW-DF2": -0.85, "RPBE": -0.43}, {"member": "BH₃(g) → BH₂* + H*", "note": "Its own record lists a doubt. In its lowest product a fragment is also bonded to a further atom of the surface, and other members may have missed such a form.", "r²SCAN+rVV10": -2.19, "HSE06-D3(BJ)": -2.14, "rev-vdW-DF2": -1.95, "RPBE": -1.64}, {"member": "GeH₃CH₃(g) → GeH₂CH₃* + H*", "r²SCAN+rVV10": -0.69, "HSE06-D3(BJ)": -0.82, "rev-vdW-DF2": -0.64, "RPBE": 0.01}, {"member": "GeH₃C₄H₉(g) → GeH₂C₄H₉* + H*", "r²SCAN+rVV10": -0.85, "HSE06-D3(BJ)": -1.01, "rev-vdW-DF2": -0.8, "RPBE": 0.0}, {"member": "GeH₄(g) → GeH₃* + H*", "r²SCAN+rVV10": -0.45, "HSE06-D3(BJ)": -0.54, "rev-vdW-DF2": -0.4, "RPBE": -0.04}, {"member": "Ge₂H₆(g) → Ge₂H₅* + H*", "r²SCAN+rVV10": -0.71, "HSE06-D3(BJ)": -0.91, "rev-vdW-DF2": -0.68, "RPBE": 0.05}, {"member": "H₂O(g) → OH* + H*", "r²SCAN+rVV10": -0.94, "HSE06-D3(BJ)": -0.89, "rev-vdW-DF2": -0.79, "RPBE": -0.45}, {"member": "H₂S(g) → SH* + H*", "r²SCAN+rVV10": -1.01, "HSE06-D3(BJ)": -1.09, "rev-vdW-DF2": -0.93, "RPBE": -0.5}, {"member": "NH₃(g) → NH₂* + H*", "r²SCAN+rVV10": -1.66, "HSE06-D3(BJ)": -1.65, "rev-vdW-DF2": -1.48, "RPBE": -1.09}, {"member": "PH₂C(CH₃)₃(g) → PHC(CH₃)₃* + H*", "r²SCAN+rVV10": -1.95, "HSE06-D3(BJ)": -2.14, "rev-vdW-DF2": -1.74, "RPBE": -0.77}, {"member": "PH₃(g) → PH₂* + H*", "r²SCAN+rVV10": -1.3, "HSE06-D3(BJ)": -1.42, "rev-vdW-DF2": -1.14, "RPBE": -0.71}, {"member": "SbH₃(g) → SbH₂* + H*", "note": "Its own record lists a doubt.", "r²SCAN+rVV10": -0.96, "HSE06-D3(BJ)": -1.21, "rev-vdW-DF2": -0.81, "RPBE": -0.36}, {"member": "SiHCl₃(g) → SiCl₃* + H*", "r²SCAN+rVV10": -0.41, "HSE06-D3(BJ)": -0.54, "rev-vdW-DF2": -0.4, "RPBE": 0.15}, {"member": "SiH₂Cl₂(g) → SiHCl₂* + H*", "note": "Its own record lists a doubt.", "r²SCAN+rVV10": -0.49, "HSE06-D3(BJ)": -0.68, "rev-vdW-DF2": -0.49, "RPBE": 0.27}, {"member": "SiH₃CH₃(g) → SiH₂CH₃* + H*", "r²SCAN+rVV10": -0.61, "HSE06-D3(BJ)": -0.73, "rev-vdW-DF2": -0.56, "RPBE": 0.07}, {"member": "SiH₃Cl(g) → SiH₂Cl* + H*", "note": "Its own record lists a doubt.", "r²SCAN+rVV10": -0.48, "HSE06-D3(BJ)": -0.6, "rev-vdW-DF2": -0.42, "RPBE": -0.02}, {"member": "SiH₄(g) → SiH₃* + H*", "note": "Its own record lists a doubt.", "r²SCAN+rVV10": -0.41, "HSE06-D3(BJ)": -0.5, "rev-vdW-DF2": -0.36, "RPBE": 0.01}, {"member": "Si₂H₆(g) → Si₂H₅* + H*", "r²SCAN+rVV10": -0.63, "HSE06-D3(BJ)": -0.83, "rev-vdW-DF2": -0.61, "RPBE": 0.14}, {"member": "Si₃H₈(g) → SiH(SiH₃)₂* + H*", "note": "Its own record lists a doubt.", "r²SCAN+rVV10": -0.78, "HSE06-D3(BJ)": -1.05, "rev-vdW-DF2": -0.78, "RPBE": 0.19}, {"member": "Si₃H₈(g) → Si₃H₇* + H*", "note": "Its own record lists a doubt.", "r²SCAN+rVV10": -0.78, "HSE06-D3(BJ)": -1.05, "rev-vdW-DF2": -0.78, "RPBE": 0.19}, {"member": "SnH₄(g) → SnH₃* + H*", "note": "Its own record lists a doubt.", "r²SCAN+rVV10": -0.74, "HSE06-D3(BJ)": -0.89, "rev-vdW-DF2": -0.67, "RPBE": -0.08}], "agreement": {"margin": 0.03, "all methods but RPBE": {"on_each_member's_sign": {"agree": 22, "disagree": 0}, "on_each_pair's_order": {"agree": 204, "disagree": 8, "too_close_to_tell": 19}}, "all methods": {"on_each_member's_sign": {"agree": 11, "disagree": 7, "too_close_to_tell": 4}, "on_each_pair's_order": {"agree": 158, "disagree": 48, "too_close_to_tell": 25}}, "HSE06-D3(BJ) against r²SCAN+rVV10": {"on_each_member's_sign": {"agree": 22, "disagree": 0}, "on_each_pair's_order": {"agree": 209, "disagree": 7, "too_close_to_tell": 15}, "mean_difference": -0.14, "mean_absolute_difference_as_percent_of_the_mean_size": 16.0, "mean_absolute_difference_in_changes_between_members_as_percent_of_their_mean_size": 19.0}, "rev-vdW-DF2 against r²SCAN+rVV10": {"on_each_member's_sign": {"agree": 22, "disagree": 0}, "on_each_pair's_order": {"agree": 210, "disagree": 0, "too_close_to_tell": 21}, "mean_difference": 0.0895, "mean_absolute_difference_as_percent_of_the_mean_size": 9.5, "mean_absolute_difference_in_changes_between_members_as_percent_of_their_mean_size": 15.9}, "RPBE against r²SCAN+rVV10": {"on_each_member's_sign": {"agree": 11, "disagree": 7, "too_close_to_tell": 4}, "on_each_pair's_order": {"agree": 176, "disagree": 35, "too_close_to_tell": 20}, "mean_difference": 0.69, "mean_absolute_difference_as_percent_of_the_mean_size": 73.5, "mean_absolute_difference_in_changes_between_members_as_percent_of_their_mean_size": 44.9}}}, {"quantity": "the reaction energy, in eV", "methods_and_checks": ["Plane-wave PAW DFT on slabs in the DFT code, with no zero-point terms. A learned potential proposed the structures, r²SCAN+rVV10 converged them, and any other method is a single point on those. This sort of step missed our check against measurements. Against 3 measured activation energies of hydrides' and HCl's sticking on Si(001) and Ge(001), with zero-point terms added and the lowest of our mechanisms for each, r²SCAN+rVV10 was off by 0.33 eV on average (98% of their mean size), and too low in each. On the same structures the error was 0.26 eV (77%) in HSE06-D3(BJ), 0.21 eV (62%) in rev-vdW-DF2, 0.19 eV (57%) in RPBE. An apparent activation energy of sticking is only a rough measure of the saddle's energy from the gas. RPBE has no dispersion term, so can put a state that dispersion binds, as it does a large adsorbed molecule, far too high. The methods' agreement is therefore also counted without it."], "members": [{"member": "AsH₂C(CH₃)₃(g) → AsHC(CH₃)₃* + H*", "note": "Its own record lists a doubt.", "r²SCAN+rVV10": -2.76, "HSE06-D3(BJ)": -2.88, "rev-vdW-DF2": -2.51, "RPBE": -1.58}, {"member": "AsH₃(g) → AsH₂* + H*", "r²SCAN+rVV10": -2.53, "HSE06-D3(BJ)": -2.6, "rev-vdW-DF2": -2.29, "RPBE": -1.87}, {"member": "BH₃(g) → BH₂* + H*", "note": "Its own record lists a doubt. In its lowest product a fragment is also bonded to a further atom of the surface, and other members may have missed such a form.", "r²SCAN+rVV10": -2.48, "HSE06-D3(BJ)": -2.36, "rev-vdW-DF2": -2.23, "RPBE": -1.83}, {"member": "GeH₃CH₃(g) → GeH₂CH₃* + H*", "r²SCAN+rVV10": -2.49, "HSE06-D3(BJ)": -2.56, "rev-vdW-DF2": -2.26, "RPBE": -1.77}, {"member": "GeH₃C₄H₉(g) → GeH₂C₄H₉* + H*", "r²SCAN+rVV10": -2.7, "HSE06-D3(BJ)": -2.84, "rev-vdW-DF2": -2.49, "RPBE": -1.62}, {"member": "GeH₄(g) → GeH₃* + H*", "r²SCAN+rVV10": -2.36, "HSE06-D3(BJ)": -2.41, "rev-vdW-DF2": -2.13, "RPBE": -1.77}, {"member": "Ge₂H₆(g) → Ge₂H₅* + H*", "r²SCAN+rVV10": -2.78, "HSE06-D3(BJ)": -2.92, "rev-vdW-DF2": -2.55, "RPBE": -1.83}, {"member": "H₂O(g) → OH* + H*", "r²SCAN+rVV10": -2.71, "HSE06-D3(BJ)": -2.52, "rev-vdW-DF2": -2.41, "RPBE": -2.07}, {"member": "H₂S(g) → SH* + H*", "r²SCAN+rVV10": -2.66, "HSE06-D3(BJ)": -2.65, "rev-vdW-DF2": -2.41, "RPBE": -2.02}, {"member": "H₂Se(g) → SeH* + H*", "note": "Its own record lists a doubt.", "r²SCAN+rVV10": -2.76, "HSE06-D3(BJ)": -2.78, "rev-vdW-DF2": -2.51, "RPBE": -2.11}, {"member": "NH₃(g) → NH₂* + H*", "r²SCAN+rVV10": -2.37, "HSE06-D3(BJ)": -2.25, "rev-vdW-DF2": -2.1, "RPBE": -1.71}, {"member": "PH₂C(CH₃)₃(g) → PHC(CH₃)₃* + H*", "r²SCAN+rVV10": -2.66, "HSE06-D3(BJ)": -2.76, "rev-vdW-DF2": -2.41, "RPBE": -1.41}, {"member": "PH₃(g) → PH₂* + H*", "r²SCAN+rVV10": -2.39, "HSE06-D3(BJ)": -2.42, "rev-vdW-DF2": -2.14, "RPBE": -1.74}, {"member": "SbH₃(g) → SbH₂* + H*", "note": "Its own record lists a doubt.", "r²SCAN+rVV10": -2.68, "HSE06-D3(BJ)": -2.8, "rev-vdW-DF2": -2.43, "RPBE": -1.98}, {"member": "SiHCl₃(g) → SiCl₃* + H*", "r²SCAN+rVV10": -2.48, "HSE06-D3(BJ)": -2.65, "rev-vdW-DF2": -2.3, "RPBE": -1.53}, {"member": "SiH₂Cl₂(g) → SiHCl₂* + H*", "note": "Its own record lists a doubt. In RPBE another of its products lies lower.", "r²SCAN+rVV10": -2.47, "HSE06-D3(BJ)": -2.61, "rev-vdW-DF2": -2.27, "RPBE": -1.6}, {"member": "SiH₃CH₃(g) → SiH₂CH₃* + H*", "r²SCAN+rVV10": -2.34, "HSE06-D3(BJ)": -2.41, "rev-vdW-DF2": -2.12, "RPBE": -1.67}, {"member": "SiH₃Cl(g) → SiH₂Cl* + H*", "note": "Its own record lists a doubt.", "r²SCAN+rVV10": -2.4, "HSE06-D3(BJ)": -2.5, "rev-vdW-DF2": -2.18, "RPBE": -1.64}, {"member": "SiH₄(g) → SiH₃* + H*", "note": "Its own record lists a doubt.", "r²SCAN+rVV10": -2.28, "HSE06-D3(BJ)": -2.33, "rev-vdW-DF2": -2.04, "RPBE": -1.69}, {"member": "Si₂H₆(g) → Si₂H₅* + H*", "r²SCAN+rVV10": -2.54, "HSE06-D3(BJ)": -2.69, "rev-vdW-DF2": -2.3, "RPBE": -1.59}, {"member": "Si₃H₈(g) → SiH(SiH₃)₂* + H*", "note": "Its own record lists a doubt. In RPBE another of its products lies lower.", "r²SCAN+rVV10": -2.82, "HSE06-D3(BJ)": -3.09, "rev-vdW-DF2": -2.6, "RPBE": -1.56}, {"member": "Si₃H₈(g) → Si₃H₇* + H*", "note": "Its own record lists a doubt.", "r²SCAN+rVV10": -2.69, "HSE06-D3(BJ)": -2.86, "rev-vdW-DF2": -2.45, "RPBE": -1.66}, {"member": "SnH₄(g) → SnH₃* + H*", "note": "Its own record lists a doubt.", "r²SCAN+rVV10": -2.6, "HSE06-D3(BJ)": -2.69, "rev-vdW-DF2": -2.36, "RPBE": -1.92}], "agreement": {"margin": 0.03, "all methods but RPBE": {"on_each_member's_sign": {"agree": 23, "disagree": 0}, "on_each_pair's_order": {"agree": 194, "disagree": 18, "too_close_to_tell": 41}}, "all methods": {"on_each_member's_sign": {"agree": 23, "disagree": 0}, "on_each_pair's_order": {"agree": 90, "disagree": 129, "too_close_to_tell": 34}}, "HSE06-D3(BJ) against r²SCAN+rVV10": {"on_each_member's_sign": {"agree": 23, "disagree": 0}, "on_each_pair's_order": {"agree": 198, "disagree": 18, "too_close_to_tell": 37}, "mean_difference": -0.0709, "mean_absolute_difference_as_percent_of_the_mean_size": 4.3, "mean_absolute_difference_in_changes_between_members_as_percent_of_their_mean_size": 59.8}, "rev-vdW-DF2 against r²SCAN+rVV10": {"on_each_member's_sign": {"agree": 23, "disagree": 0}, "on_each_pair's_order": {"agree": 215, "disagree": 0, "too_close_to_tell": 38}, "mean_difference": 0.237, "mean_absolute_difference_as_percent_of_the_mean_size": 9.3, "mean_absolute_difference_in_changes_between_members_as_percent_of_their_mean_size": 13.6}, "RPBE against r²SCAN+rVV10": {"on_each_member's_sign": {"agree": 23, "disagree": 0}, "on_each_pair's_order": {"agree": 117, "disagree": 90, "too_close_to_tell": 46}, "mean_difference": 0.817, "mean_absolute_difference_as_percent_of_the_mean_size": 31.9, "mean_absolute_difference_in_changes_between_members_as_percent_of_their_mean_size": 126.6}}}]}